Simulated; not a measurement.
{"formula": "TlGaSiO4", "space_group": "P6_3", "property": "refractive index and optical absorption", "method": {"name": "r²SCAN by independent particles, moved to HSE06's gap, without excitons, local fields, phonons or spin–orbit coupling", "program": "dft", "known_error": "In our tests on 54 crystals with direct gaps over 1.2 eV, it missed the refractive index measured below the gap by 3% on average, while Abbe numbers were about a quarter too high, and absorption near the edge was often only half the measured."}, "notes": ["If p, d or f levels of Tl form a band edge, spin–orbit coupling mixes them, which can shrink the spread between polarisations.", "The onsets share the error of HSE06's gap. In our tests on 56 compounds of Tl, Pb or Bi, HSE06 without spin–orbit coupling missed the measured gap by 0.5 eV on average, and was usually too wide.", "The remaining notes are on the crystal's structure and ground state.", "The gap in r²SCAN is typically 20 to 30% too narrow, by our tests.", "With spin–orbit coupling a gap in r²SCAN is usually too narrow, so it needn't be nearer the real one than the gap without."], "caution": "Some of these results are doubtful; see the notes after them.", "structure": {"cell": {"a": 5.263, "c": 8.996}, "sites": [["Tl", "2a", 0, 0, 0], ["Ga", "2b", "1/3", "2/3", 0.2006], ["Si", "2b", "1/3", "2/3", 0.8176], ["O", "2b", "1/3", "2/3", 0.9978], ["O", "6c", 0.0237, 0.6302, 0.7601]], "relaxed_in": "r²SCAN", "starting_structure": "a calculated one, made by putting other elements into a structure from the Materials Project or the Crystallography Open Database and relaxing it with the learned potential PET-OMat"}, "values": {"refractive_index_at_long_wavelengths": 1.81, "electronic_permittivity": 3.26, "refractive_index_at_589_nm": 1.84, "refractive_index_at_589_nm_by_polarisation": {"across c": 1.85, "along c": 1.82}, "birefringence_at_long_wavelengths": 0.02, "birefringence_at_589_nm": 0.023, "abbe_number": 34, "onset_of_direct_absorption_at_1_per_μm_eV": 5.39, "onset_above_band_gap_eV": 0.02, "onset_of_direct_absorption_at_10_per_μm_eV": 5.47, "direct_absorption_at_589_nm_per_μm": 0, "efficiency_of_an_ideal_solar_cell_0.5_μm_thick_by_direct_absorption_percent": 0.0}, "ground_state": {"method": "r²SCAN", "program": "dft", "energy_above_hull_meV_per_atom": 0, "magnetic_order": "none"}, "notes_on_the_results": {"notes": ["Every transition is moved up by 0.80 eV, which makes the least direct gap 5.39 eV, as in HSE06. The band gap in HSE06 is 5.36 eV, and without phonons nothing is absorbed between the two.", "The transition across r²SCAN's least direct gap, at M, is allowed: its Kane energy 2|p|²/m is 2.27 eV, as a mean over polarisations (3.4 across c and 0.00 along c).", "Some polarisation reaches 1 per μm at 5.39 eV, and at 5.68 eV all of them do, a spread of 0.29 eV. By axis, it is first reached at 5.39 eV across c and 5.68 eV along c.", "Up to 12 eV, the mean ε₂, smoothed by 0.1 eV, has peaks of 3.2 at 6.4 eV, 5.5 at 7.7 eV and 2.7 at 9.3 eV.", "Spin–orbit coupling, which is left out, narrows the least direct gap by 0.20 eV, and may move the onsets by as much."]}, "run_times": {"this_property": ["HSE06 single point with band energies (14 atoms, 48 k-points, bands at 7 k-points): 35 s on 16 vCPUs (Intel Xeon).", "r²SCAN single point with independent-particle optics (14 atoms, 108 k-points, 100 bands, k·p interpolation between the k-points): 62 s on 4 vCPUs (Intel Xeon).", "r²SCAN single point with independent-particle optics (14 atoms, 108 k-points, 1 k-point for the optics, 29 empty bands): 29 s on 4 vCPUs (Intel Xeon).", "Together these used 15 vCPU-minutes."]}}